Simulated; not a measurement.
{"formula": "CdZn3Se4", "space_group": "Amm2", "property": "Raman spectrum", "method": {"name": "harmonic modes at Γ, from force constants by displacements in r²SCAN+rVV10, and Born charges and Raman tensors by perturbation theory in r²SCAN, with Placzek's formula for a powder's areas at 532 nm and 300 K, off resonance", "program": "The DFT code, with our own scripts for the modes, their symmetries and their areas", "known_error": "In our tests on 40 insulators, half of 110 measured Raman lines were met within 1.4%, and nine in ten within 7%; the line of largest area was the one that is measured strongest in 8 of 10 crystals (whose spectra we took from memory), and no efficiency was set against a measured one."}, "notes": ["Strongest means of largest area. Widths aren't calculated, and a narrow line may stand taller.", "Only a few kinds of bond are examined in naming a mode's motion, so it may also stretch others.", "The remaining notes are on the crystal's structure and ground state.", "The gap in r²SCAN+rVV10 is typically 20 to 30% too narrow, by our tests."], "caution": "Some of these results are doubtful; see the notes after them.", "structure": {"cell": {"a": 4.057, "b": 8.147, "c": 11.548}, "sites": [["Cd", "2a", 0, 0, 0], ["Zn", "2a", 0, 0, 0.4969], ["Zn", "4e", 0.5, 0.2486, 0.2477], ["Se", "2b", 0.5, 0, 0.3722], ["Se", "2b", 0.5, 0, 0.8606], ["Se", "4d", 0, 0.2381, 0.6284]], "relaxed_in": "r²SCAN+rVV10", "starting_structure": "a calculated one from the Materials Project"}, "values": {"lines_allowed_by_symmetry": 21, "strongest_line_cm-1": 163, "strongest_line_percent_of_area": 37, "strongest_line_efficiency_1e-9_per_cm_per_sr": 60, "total_efficiency_1e-9_per_cm_per_sr": 160, "lines": [{"frequency_cm-1": 38, "symmetry": "B1", "area_percent_of_strongest": null, "kinetic_energy_and_motion": "Cd 47%, Se 37%, Zn 16%"}, {"frequency_cm-1": 45, "symmetry": "A1", "area_percent_of_strongest": null, "kinetic_energy_and_motion": "Se 43%, Zn 31%, Cd 26%"}, {"frequency_cm-1": 47, "symmetry": "B2", "area_percent_of_strongest": null, "kinetic_energy_and_motion": "Se 42%, Zn 33%, Cd 25%"}, {"frequency_cm-1": 50, "symmetry": "A2", "area_percent_of_strongest": null, "kinetic_energy_and_motion": "Zn 51%, Se 49%"}, {"frequency_cm-1": 62, "symmetry": "B2", "area_percent_of_strongest": 44, "kinetic_energy_and_motion": "Zn 51%, Se 39%"}, {"frequency_cm-1": 66, "symmetry": "B1", "area_percent_of_strongest": 21, "kinetic_energy_and_motion": "Zn 60%, Se 39%"}, {"frequency_cm-1": 158, "symmetry": "B2", "area_percent_of_strongest": 2, "kinetic_energy_and_motion": "Zn 49%, Se 29%, Cd 21%"}, {"frequency_cm-1": 163, "symmetry": "A1", "area_percent_of_strongest": 100, "kinetic_energy_and_motion": "Zn 45%, Se 32%, Cd 22%"}, {"frequency_cm-1": 184, "symmetry": "A1", "area_percent_of_strongest": 17, "kinetic_energy_and_motion": "Zn 59%, Cd 24%, Se 17%"}, {"frequency_cm-1": 187, "symmetry": "A1", "area_percent_of_strongest": 18, "kinetic_energy_and_motion": "Se 86%; stretches Zn–Se"}, {"frequency_cm-1": 189, "symmetry": "B1", "area_percent_of_strongest": 1, "kinetic_energy_and_motion": "Se 55%, Zn 44%; stretches Zn–Se"}, {"frequency_cm-1": 191, "symmetry": "B1", "area_percent_of_strongest": 6, "kinetic_energy_and_motion": "Se 59%, Cd 28%; stretches Cd–Se"}, {"frequency_cm-1": 193, "symmetry": "B2", "area_percent_of_strongest": 6, "kinetic_energy_and_motion": "Se 56%, Zn 38%; stretches Zn–Se"}, {"frequency_cm-1": 198, "symmetry": "A1", "area_percent_of_strongest": 7, "kinetic_energy_and_motion": "Zn 50%, Se 50%; stretches Zn–Se"}, {"frequency_cm-1": 199, "symmetry": "B2", "area_percent_of_strongest": 3, "kinetic_energy_and_motion": "Se 59%, Zn 32%; stretches Zn–Se and Cd–Se"}, {"frequency_cm-1": 200, "symmetry": "B2", "area_percent_of_strongest": 1, "kinetic_energy_and_motion": "Se 61%, Zn 33%; stretches Zn–Se"}, {"frequency_cm-1": 205, "symmetry": "A2", "area_percent_of_strongest": 1, "kinetic_energy_and_motion": "Se 51%, Zn 49%; stretches Zn–Se"}, {"frequency_cm-1": 206, "symmetry": "A1", "area_percent_of_strongest": 5, "kinetic_energy_and_motion": "Se 58%, Zn 33%; stretches Zn–Se and Cd–Se"}, {"frequency_cm-1": 208, "symmetry": "B1", "area_percent_of_strongest": 11, "kinetic_energy_and_motion": "Se 59%, Zn 37%; stretches Zn–Se"}, {"frequency_cm-1": 215, "symmetry": "A1", "area_percent_of_strongest": 14, "kinetic_energy_and_motion": "Se 63%, Zn 37%; stretches Zn–Se"}, {"frequency_cm-1": 219, "symmetry": "B2", "area_percent_of_strongest": 14, "kinetic_energy_and_motion": "Se 63%, Zn 32%; stretches Zn–Se"}], "optical_modes_by_where_symmetry_allows_them": {"Raman": "2A2", "Raman and infrared": "7A1 + 5B1 + 7B2"}, "mean_electronic_permittivity": 6.47}, "ground_state": {"method": "r²SCAN+rVV10", "program": "dft", "energy_above_hull_meV_per_atom": 19, "magnetic_order": "none"}, "notes_on_the_results": {"notes": ["Its lines under 50 cm⁻¹ aren't counted among the strongest, in the shares or in the efficiencies. They lie close to the laser's own line, and their areas go nearly as the inverse square of an unsure frequency. As calculated, and in percent of the strongest line above 50 cm⁻¹, those areas are 198 at 38, 60 at 45, 71 at 47 and 14 at 50 cm⁻¹.", "In the vibration at 163 cm⁻¹, with the largest move of an atom taken as 0.1 Å, the first-order changes of length include −0.05 to +0.05 Å for Zn–Se (2.43 to 2.49 Å long, and changing most at 2.43) and −0.02 to +0.09 Å for Cd–Se (2.59 to 2.60 Å long).", "For the three strongest lines above 50 cm⁻¹, the sites with at least 15% of the kinetic energy are: Zn2 (42%) and Cd (22%) in the A1 line at 163 cm⁻¹; Zn2 (33%), Se2 (20%), Zn1 (18%) and Se3 (16%) in the B2 line at 62 cm⁻¹; Zn1 (36%), Zn2 (24%), Se1 (23%) and Se3 (15%) in the B1 line at 66 cm⁻¹. An element's sites are numbered in the structure's order.", "With a least direct gap of only 1.46 eV in r²SCAN+rVV10, the Raman strengths are rough, and in our test a gap of 1.2 eV gave ZnO the wrong strongest line. They grow fast as a gap narrows, so any error in the gap shows in them, and a laser of 2.33 eV that is near the real gap, or above it, gives other strengths, by resonance.", "Polar modes are given at their transverse frequencies, with only the Raman area that is scattered within about 15 cm⁻¹ of those. Their longitudinal and oblique waves scatter at other frequencies, up to 244 cm⁻¹, and are left out of the lines, the total and the shares.", "A separate calculation of its harmonic spectrum, by frozen waves, found no imaginary mode at its own wavevectors.", "The remaining notes are on the crystal's structure and ground state.", "Another structure of this formula, one from the Materials Project in space group P-43m, lies 6 meV per atom below the crystal."]}, "run_times": {"this_property": ["r²SCAN+rVV10 finite-difference Γ-point phonons with their ground state (8 atoms, 120 k-points): 2.1 min on 16 vCPUs (AMD EPYC).", "r²SCAN DFPT permittivity and Born charges with their ground state (8 atoms, 120 k-points, 528-point k-mesh for the density and further k-points of its own for the field's response): 59 s on 16 vCPUs (AMD EPYC).", "r²SCAN DFPT Raman tensors and χ⁽²⁾ with their ground state (8 atoms, 96 k-points, 832-point k-mesh for the density and further k-points of its own for the field's response): 10 min on 16 vCPUs (AMD EPYC).", "Together these used 3.5 vCPU-hours."]}}